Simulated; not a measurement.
{"formula": "Sr2Cu3InGe4", "space_group": "P-4m2", "property": "electric field gradients and quadrupole couplings", "method": {"name": "r²SCAN", "program": "dft", "known_error": "In our tests on 74 crystals, 83 quadrupole couplings of various elements lay typically 10% from the measured ones, and within 25% four times in five, though small ones can be far off."}, "notes": ["The gradients are for atoms at rest. Vzz is the tensor's principal value of largest size. A coupling is the size of eQVzz/h, for the isotope's tabulated quadrupole moment Q (Stone, IAEA, INDC(NDS)-0833, 2021). A site's number counts its element's sites in the structure's order.", "Spin–orbit coupling is left out, which can move the gradients at and beside In. In our tests it moved some heavy elements' by next to nothing, and Bi's in Bi₂Se₃ by over half."], "caution": "Some of these results are doubtful; see the notes after them.", "structure": {"cell": {"a": 4.271, "c": 10.828}, "sites": [["Sr", "2g", 0, 0.5, 0.2628], ["Cu", "1a", 0, 0, 0], ["Cu", "2g", 0, 0.5, 0.6227], ["In", "1b", 0.5, 0.5, 0], ["Ge", "1c", 0.5, 0.5, 0.5], ["Ge", "1d", 0, 0, 0.5], ["Ge", "2g", 0, 0.5, 0.8495]], "relaxed_in": "r²SCAN", "starting_structure": "a calculated one from the Alexandria database"}, "values": {"sites": {"Sr": {"Vzz_1e21_V_per_m2": 2.89, "asymmetry": 0.51, "isotope": "87Sr", "quadrupole_coupling_size_MHz": 21.3, "highest_NQR_line_MHz": 3.48}, "Cu1": {"Vzz_1e21_V_per_m2": -1.25, "asymmetry": 0.0, "Vzz_axis": "along c", "isotope": "63Cu", "quadrupole_coupling_size_MHz": 6.65, "highest_NQR_line_MHz": 3.33}, "Cu2": {"Vzz_1e21_V_per_m2": -1.75, "asymmetry": 0.11, "Vzz_axis": "along c (towards a neighbouring Ge)", "isotope": "63Cu", "quadrupole_coupling_size_MHz": 9.33, "highest_NQR_line_MHz": 4.68}, "In": {"Vzz_1e21_V_per_m2": -4.84, "asymmetry": 0.0, "isotope": "115In", "quadrupole_coupling_size_MHz": 90.4, "highest_NQR_line_MHz": 15.1}, "Ge1": {"Vzz_1e21_V_per_m2": -12.9, "asymmetry": 0.0, "isotope": "73Ge", "quadrupole_coupling_size_MHz": 61.0, "highest_NQR_line_MHz": 10.2}, "Ge2": {"Vzz_1e21_V_per_m2": -12.9, "asymmetry": 0.0, "isotope": "73Ge", "quadrupole_coupling_size_MHz": 61.1, "highest_NQR_line_MHz": 10.2}, "Ge3": {"Vzz_1e21_V_per_m2": 2.81, "asymmetry": 0.85, "isotope": "73Ge", "quadrupole_coupling_size_MHz": 13.3, "highest_NQR_line_MHz": 2.09}}}, "ground_state": {"method": "r²SCAN", "program": "dft", "energy_above_hull_meV_per_atom": 34, "magnetic_order": "none"}, "notes_on_the_results": {"notes": ["By Löwdin's projections, Cu1's d orbitals hold 9.74 electrons, and dxy + dx²−y² − (dxz + dyz)/2 − dz² is +0.03, with z along the axis of Vzz; Cu2's d orbitals hold 9.68 electrons, and dxy + dx²−y² − (dxz + dyz)/2 − dz² is −0.01, with z along the axis of Vzz. These counts move charge from anions to cations, so they compare only between sites with like neighbours, and to about 0.03 electron. A positive imbalance makes Vzz more positive, but uneven p orbitals, which aren't counted, often outweigh it.", "At Sr, In, Ge1, Ge2 and Ge3, a coarser mesh of k-points may change the gradient by up to a quarter, or by 0.04 × 10²¹ V/m² where it is small.", "Where the asymmetry is near 1, Vzz's sign and axis say little."]}, "run_times": {"this_property": ["r²SCAN single point with electric field gradients, 2 runs (10 atoms): 19 s (968 k-points) and 27 s (1,960 k-points) on 16 vCPUs (AMD EPYC).", "r²SCAN single point (10 atoms, 432 k-points): 50 s on 4 vCPUs (AMD EPYC).", "Together these used 16 vCPU-minutes."]}}